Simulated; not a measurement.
{"series": "Ions by the loss of Me from ZrCpₙMe2, in the gas", "what_changes": "the number of Cp ligands, n", "about": "These values are gathered from the members' own records, and the series may have further members that aren't given here. A pair of members is compared in the methods that have both. The methods disagree on it if two put it in opposite orders, each by more than any stated margin, and it's otherwise too close to tell if one is within that margin. Signs are counted likewise. A percentage is null where the mean size is within the margin. Agreement between methods doesn't show that they're right.", "quantities": [{"quantity": "the threshold at 0 K of dissociative attachment, with the electron on what is lost, in eV", "methods_and_checks": ["A threshold is the least energy that an electron has to bring for the parts at rest, with no barrier or resonance calculated, and a negative one means that the step gives out energy. Single points in PySCF, in a triple-zeta basis with diffuse functions (quadruple zeta for CCSD(T)), on ωB97X-D3(BJ) structures, with a shared spin–orbit shift and, unless the value is vertical, zero-point energy. A member may never have been made. Each ion has the lowest form that any start reached. Other isomers weren't searched for, and may lie lower. Thresholds of attachment aren't checked against measurements."], "members": [{"member": "e⁻ + ZrMe2 → ZrMe + CH3⁻", "note": "The methods disagree on the spin of ZrMe: the quartet is lower in PBE0-D3(BJ) and r²SCAN-D4, by up to 0.15 eV. The relaxed ZrMe is taken as the doublet in every method. The singlet of ZrMe2 lies too close to its triplet to be sure of its spin. Its own record has more doubts.", "ωB97M-V": 2.87, "PBE0-D3(BJ)": 3.14, "r²SCAN-D4": 3.07, "B2GP-PLYP-D3(BJ)": 3.02, "CCSD(T)": 2.79}, {"member": "e⁻ + ZrCpMe2 → ZrCpMe + CH3⁻", "ωB97M-V": 3.0, "PBE0-D3(BJ)": 2.97, "r²SCAN-D4": 2.9, "B2GP-PLYP-D3(BJ)": 3.01, "CCSD(T)": 2.93}, {"member": "e⁻ + ZrCp2Me2 → ZrCp2Me + CH3⁻", "ωB97M-V": 2.58, "PBE0-D3(BJ)": 2.6, "r²SCAN-D4": 2.55, "B2GP-PLYP-D3(BJ)": 2.68}], "agreement": {"margin": 0.05, "all methods": {"on_each_member's_sign": {"agree": 3, "disagree": 0}, "on_each_pair's_order": {"agree": 2, "disagree": 1}}, "PBE0-D3(BJ) against ωB97M-V": {"on_each_member's_sign": {"agree": 3, "disagree": 0}, "on_each_pair's_order": {"agree": 2, "disagree": 1}, "mean_difference": 0.0867, "mean_absolute_difference_as_percent_of_the_mean_size": 3.8, "mean_absolute_difference_in_changes_between_members_as_percent_of_their_mean_size": 71.4}, "r²SCAN-D4 against ωB97M-V": {"on_each_member's_sign": {"agree": 3, "disagree": 0}, "on_each_pair's_order": {"agree": 2, "disagree": 1}, "mean_difference": 0.0233, "mean_absolute_difference_as_percent_of_the_mean_size": 3.9, "mean_absolute_difference_in_changes_between_members_as_percent_of_their_mean_size": 71.4}, "B2GP-PLYP-D3(BJ) against ωB97M-V": {"on_each_member's_sign": {"agree": 3, "disagree": 0}, "on_each_pair's_order": {"agree": 2, "disagree": 0, "too_close_to_tell": 1}, "mean_difference": 0.0867, "mean_absolute_difference_as_percent_of_the_mean_size": 3.1, "mean_absolute_difference_in_changes_between_members_as_percent_of_their_mean_size": 33.3}, "CCSD(T) against ωB97M-V": {"on_each_member's_sign": {"agree": 2, "disagree": 0}, "on_each_pair's_order": {"agree": 1, "disagree": 0}, "mean_difference": -0.075, "mean_absolute_difference_as_percent_of_the_mean_size": 2.6, "mean_absolute_difference_in_changes_between_members_as_percent_of_their_mean_size": 7.7}}}, {"quantity": "the threshold at 0 K of dissociative ionisation, in eV", "methods_and_checks": ["A threshold is the least energy that an electron has to bring for the parts at rest, with no barrier or resonance calculated, and a negative one means that the step gives out energy. Single points in PySCF, in a triple-zeta basis with diffuse functions (quadruple zeta for CCSD(T)), on ωB97X-D3(BJ) structures, with a shared spin–orbit shift and, unless the value is vertical, zero-point energy. A member may never have been made. Each ion has the lowest form that any start reached. Other isomers weren't searched for, and may lie lower. The check that follows covers only the members that are marked as within it. On 16 measured thresholds of dissociative ionisation (of halomethanes, three hydrides and three carbonyls), ωB97M-V is off by a mean of 0.25 eV (2.1%), which passes the limit of 3% that was set beforehand, as do its trends."], "members": [{"member": "e⁻ + ZrMe2 → ZrMe⁺ + CH3 + 2 e⁻", "note": "The singlet of ZrMe2 lies too close to its triplet to be sure of its spin.", "ωB97M-V": 9.12, "PBE0-D3(BJ)": 9.16, "r²SCAN-D4": 9.09, "B2GP-PLYP-D3(BJ)": 9.06, "CCSD(T)": 9.12}, {"member": "e⁻ + ZrCpMe2 → ZrCpMe⁺ + CH3 + 2 e⁻", "ωB97M-V": 8.77, "PBE0-D3(BJ)": 8.63, "r²SCAN-D4": 8.54, "B2GP-PLYP-D3(BJ)": 8.72, "CCSD(T)": 8.81}, {"member": "e⁻ + ZrCp2Me2 → ZrCp2Me⁺ + CH3 + 2 e⁻", "ωB97M-V": 8.35, "PBE0-D3(BJ)": 8.21, "r²SCAN-D4": 8.17, "B2GP-PLYP-D3(BJ)": 8.29}], "agreement": {"margin": 0.05, "all methods": {"on_each_member's_sign": {"agree": 3, "disagree": 0}, "on_each_pair's_order": {"agree": 3, "disagree": 0}}, "PBE0-D3(BJ) against ωB97M-V": {"on_each_member's_sign": {"agree": 3, "disagree": 0}, "on_each_pair's_order": {"agree": 3, "disagree": 0}, "mean_difference": -0.08, "mean_absolute_difference_as_percent_of_the_mean_size": 1.2, "mean_absolute_difference_in_changes_between_members_as_percent_of_their_mean_size": 23.4}, "r²SCAN-D4 against ωB97M-V": {"on_each_member's_sign": {"agree": 3, "disagree": 0}, "on_each_pair's_order": {"agree": 3, "disagree": 0}, "mean_difference": -0.147, "mean_absolute_difference_as_percent_of_the_mean_size": 1.7, "mean_absolute_difference_in_changes_between_members_as_percent_of_their_mean_size": 26.0}, "B2GP-PLYP-D3(BJ) against ωB97M-V": {"on_each_member's_sign": {"agree": 3, "disagree": 0}, "on_each_pair's_order": {"agree": 3, "disagree": 0}, "mean_difference": -0.0567, "mean_absolute_difference_as_percent_of_the_mean_size": 0.6, "mean_absolute_difference_in_changes_between_members_as_percent_of_their_mean_size": 1.3}, "CCSD(T) against ωB97M-V": {"on_each_member's_sign": {"agree": 2, "disagree": 0}, "on_each_pair's_order": {"agree": 1, "disagree": 0}, "mean_difference": 0.02, "mean_absolute_difference_as_percent_of_the_mean_size": 0.2, "mean_absolute_difference_in_changes_between_members_as_percent_of_their_mean_size": 11.4}}}, {"quantity": "the threshold at 0 K of dissociative attachment, with the electron on what remains, in eV", "methods_and_checks": ["A threshold is the least energy that an electron has to bring for the parts at rest, with no barrier or resonance calculated, and a negative one means that the step gives out energy. Single points in PySCF, in a triple-zeta basis with diffuse functions (quadruple zeta for CCSD(T)), on ωB97X-D3(BJ) structures, with a shared spin–orbit shift and, unless the value is vertical, zero-point energy. A member may never have been made. Each ion has the lowest form that any start reached. Other isomers weren't searched for, and may lie lower. Thresholds of attachment aren't checked against measurements."], "members": [{"member": "e⁻ + ZrMe2 → ZrMe⁻ + CH3", "note": "The singlet of ZrMe2 lies too close to its triplet to be sure of its spin. In the reference determinant of B2GP-PLYP-D3(BJ), ZrMe⁻ is a mixture of spins (⟨S²⟩ is 2.21, against 2.00 for a pure triplet), which makes B2GP-PLYP-D3(BJ) less sure.", "ωB97M-V": 2.3, "PBE0-D3(BJ)": 2.38, "r²SCAN-D4": 2.25, "B2GP-PLYP-D3(BJ)": 2.37, "CCSD(T)": 2.15}, {"member": "e⁻ + ZrCpMe2 → ZrCpMe⁻ + CH3", "note": "The methods disagree on the spin of ZrCpMe⁻: the doublet is lower in ωB97M-V, by up to 0.14 eV. The relaxed ZrCpMe⁻ is taken as the quartet in every method.", "ωB97M-V": 2.68, "PBE0-D3(BJ)": 2.35, "r²SCAN-D4": 2.18, "B2GP-PLYP-D3(BJ)": 2.56, "CCSD(T)": 2.48}, {"member": "e⁻ + ZrCp2Me2 → ZrCp2Me⁻ + CH3", "note": "The methods disagree on the spin of ZrCp2Me⁻: the triplet is lower in PBE0-D3(BJ) and r²SCAN-D4, by up to 0.10 eV. The relaxed ZrCp2Me⁻ is taken as the singlet in every method.", "ωB97M-V": 2.46, "PBE0-D3(BJ)": 2.37, "r²SCAN-D4": 2.23, "B2GP-PLYP-D3(BJ)": 2.37}], "agreement": {"margin": 0.05, "all methods": {"on_each_member's_sign": {"agree": 3, "disagree": 0}, "on_each_pair's_order": {"agree": 0, "disagree": 1, "too_close_to_tell": 2}}, "PBE0-D3(BJ) against ωB97M-V": {"on_each_member's_sign": {"agree": 3, "disagree": 0}, "on_each_pair's_order": {"agree": 0, "disagree": 0, "too_close_to_tell": 3}, "mean_difference": -0.113, "mean_absolute_difference_as_percent_of_the_mean_size": 6.7, "mean_absolute_difference_in_changes_between_members_as_percent_of_their_mean_size": 107.9}, "r²SCAN-D4 against ωB97M-V": {"on_each_member's_sign": {"agree": 3, "disagree": 0}, "on_each_pair's_order": {"agree": 0, "disagree": 1, "too_close_to_tell": 2}, "mean_difference": -0.26, "mean_absolute_difference_as_percent_of_the_mean_size": 10.5, "mean_absolute_difference_in_changes_between_members_as_percent_of_their_mean_size": 118.4}, "B2GP-PLYP-D3(BJ) against ωB97M-V": {"on_each_member's_sign": {"agree": 3, "disagree": 0}, "on_each_pair's_order": {"agree": 2, "disagree": 0, "too_close_to_tell": 1}, "mean_difference": -0.0467, "mean_absolute_difference_as_percent_of_the_mean_size": 3.8, "mean_absolute_difference_in_changes_between_members_as_percent_of_their_mean_size": 50.0}, "CCSD(T) against ωB97M-V": {"on_each_member's_sign": {"agree": 2, "disagree": 0}, "on_each_pair's_order": {"agree": 1, "disagree": 0}, "mean_difference": -0.175, "mean_absolute_difference_as_percent_of_the_mean_size": 7.0, "mean_absolute_difference_in_changes_between_members_as_percent_of_their_mean_size": 13.2}}}]}